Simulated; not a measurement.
{"formula": "SrTiO3", "space_group": "Pm-3m", "property": "a first look at the phonon spectrum and its stability", "method": {"name": "harmonic phonons in a learned potential, starting from the crystal as relaxed in r²SCAN", "program": "the learned potential PET-MAD", "settings": {"potential": "PET-MAD"}, "run_in": "PET-MAD", "by_quantity": ["highest phonon at Γ without LO–TO splitting: PET-MAD, harmonic, on a structure that the potential relaxed and DFT didn't"], "in_general": "The potential, and not DFT, relaxes the crystal. Force constants come from moving each atom in a supercell. A potential has no electric fields or spins, so the LO–TO splitting is missing. In PET-MAD, 14 of 217 non-magnetic crystals known at room temperature have imaginary modes, and nine in ten of the stable ones' entropies lie within 8% of measured ones (CRC Handbook; Robie and Hemingway, 1995). The potential gives the forces, and no DFT is run. Our own scripts relax the crystal, and find the force constants and frequencies at the calculated wavevectors. phonopy interpolates, and the scripts sum over its modes."}, "notes": ["Harmonic phonons in the learned potential PET-MAD, which learned r²SCAN, from moving each atom in a supercell at least 13 Å across. The potential itself relaxed the crystal, to 11.91 Å³ per atom, and every value here is for that structure, which DFT didn't relax. The potential has no electric fields, so a polar insulator's LO–TO splitting is missing, and the top of its spectrum may be too low.", "Dispersion: every mode's frequency in cm⁻¹ along three lines from Γ, in the reciprocal axes of the conventional cell, up to the wave that doubles the primitive cell. A point with * is interpolated."], "caution": "Some of these results are doubtful; see the notes after them.", "values": {"has_no_imaginary_phonon_by_a_learned_potential": false, "lowest_optical_phonon_at_Γ_(negative_if_imaginary)_by_a_learned_potential_in_cm⁻¹": -64, "highest_phonon_at_Γ_without_the_LO_shift_by_a_learned_potential_in_cm⁻¹": 522, "lowest_phonon_among_the_waves_that_double_the_cell_(negative_if_imaginary)_by_a_learned_potential_in_cm⁻¹": -69, "most_imaginary_phonon_(negative_or_0_if_there_is_none)_by_a_learned_potential_in_cm⁻¹": -69, "top_of_the_phonon_spectrum_by_a_learned_potential_in_cm⁻¹": 823, "mean_phonon_frequency_by_a_learned_potential_in_cm⁻¹": null, "ratio_of_the_lowest_phonon_gap's_upper_edge_to_its_lower_(1_if_there_is_no_gap)_by_a_learned_potential": null, "zero-point_energy_by_a_learned_potential_in_meV_per_atom": null, "vibrational_entropy_at_298_K_by_a_learned_potential_in_J/(K·mol_of_atoms)": null, "harmonic_heat_capacity_at_298_K_by_a_learned_potential_in_J/(K·mol_of_atoms)": null}, "structure": {"cell": {"a": 3.907}, "sites": [["Sr", "1a", 0, 0, 0], ["Ti", "1b", 0.5, 0.5, 0.5], ["O", "3c", 0, 0.5, 0.5]], "relaxed_in": "r²SCAN", "starting_structure": "a measured one from the Crystallography Open Database"}, "notes_on_the_results": {"notes": ["Stability: there are imaginary modes at 3 of the 6 wavevectors that were calculated. The lowest mode is 69i cm⁻¹ at R. It has 100% of its kinetic energy on O. O moves furthest. So in this potential the crystal would distort at 0 K. A potential can invent such a mode, and only DFT can settle it.", "At Γ the optical modes are at 64i (×3), 161 (×3), 254 (×3) and 522 (×3) cm⁻¹. The whole spectrum's top is 823 cm⁻¹.", "On the zone's boundary, where a wave doubles the cell, the lowest mode at each point is 69i cm⁻¹ at R, 24i cm⁻¹ at M and 89 cm⁻¹ at X.", "The following don't count as values, since they need every mode to be real. With every imaginary mode, which is 0.3% of all, taken as a real one of the same size, the sums over the zone give a mean frequency of 307 cm⁻¹, a zero-point energy of 57.2 meV per atom, and at 298 K an entropy of 23.1 and a heat capacity of 20.2 J/(K·mol of atoms).", "Along (ζ, 0, 0), ζ = 0: 64i (×3), 0 (×3), 161 (×3), 254 (×3), 522 (×3); ζ = 1/8*: 35 (×2), 81, 84 (×2), 163 (×2), 173, 259, 260 (×2), 301, 520 (×2), 556; ζ = 1/4*: 69 (×2), 134, 141 (×2), 172 (×2), 212, 269, 277 (×2), 455, 511 (×2), 659; ζ = 3/8*: 86 (×2), 124 (×2), 162, 181 (×2), 250, 277, 300 (×2), 498 (×2), 512, 723; ζ = 1/2: 89 (×2), 109 (×2), 170, 176 (×2), 267, 280, 311 (×2), 491 (×2), 540, 722.", "Along (ζ, ζ, 0), ζ = 0: as above; ζ = 1/8*: 50, 65, 106, 120, 128, 164, 178, 209, 249, 265, 279, 382, 516, 521, 596; ζ = 1/4: 62, 94, 128, 129, 164, 207, 230, 234, 289, 333, 339, 492, 493, 512, 772; ζ = 3/8*: 51, 98, 110, 114, 120, 249, 255, 269, 310, 407, 427, 464, 499, 503, 806; ζ = 1/2: 24i, 93, 109, 114 (×2), 260 (×2), 319 (×2), 444, 460, 469 (×2), 488, 787.", "Along (ζ, ζ, ζ), ζ = 0: as above; ζ = 1/8*: 75 (×2), 117, 151 (×2), 182, 209 (×2), 237, 286 (×2), 421, 518 (×2), 636; ζ = 1/4*: 110 (×2), 113, 172 (×2), 181, 281, 305 (×2), 364 (×2), 491, 503 (×2), 804; ζ = 3/8*: 81, 99 (×2), 126, 130 (×2), 379 (×2), 384, 415 (×2), 455, 483 (×2), 809; ζ = 1/2: 69i (×3), 134 (×3), 418 (×3), 430 (×3), 477 (×2), 823."], "on_the_method": {"caveats": ["Stability: there are imaginary modes at 3 of the 6 wavevectors that were calculated.", "The following don't count as values, since they need every mode to be real. With every imaginary mode, which is 0.3% of all, taken as a real one of the same size, the sums over the zone give a mean frequency of 307 cm⁻¹, a zero-point energy of 57.2 meV per atom, and at 298 K an entropy of 23.1 and a heat capacity of 20.2 J/(K·mol of atoms)."]}}, "run_times": {"this_calculation": ["The learned potential PET-MAD, relaxation, and finite-displacement phonons in a supercell (160 atoms, 30 displacements): 35 s on 4 vCPUs (AMD EPYC).", "phonopy, phonon spectrum and thermal properties from given force constants (5 atoms): 2 s on 4 vCPUs (AMD EPYC).", "phonopy, phonon dispersion from given force constants (5 atoms): 3 s on 4 vCPUs (AMD EPYC).", "Together these used 2.7 vCPU-minutes."]}}